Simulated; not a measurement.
{"formula": "K3Ho(PO4)2", "space_group": "P2_1/m", "property": "surface energy and band edges", "of": {"face": "(0 0 1)", "termination": "O, with K at 1.39 Å beneath it as cut"}, "method": {"name": "r²SCAN on a slab, with HSE06 for the band edges that are marked so", "program": "our DFT code", "known_error": "In our tests on ten faces, ionisation energies were on average 0.4 eV off in HSE06 and 0.8 in r²SCAN, and up to 1.1 and 1.7 too low (MgO), and seven faces' affinities 0.3 and 0.4 eV off on average, and up to 0.9 and 1.2; the surface energy is untested."}, "notes": ["The cut isn't flat, but goes round some atoms.", "The cut breaks 29.1 K–O (2.70 to 2.82 Å) and 4.8 Ho–O (2.40 Å) bonds per nm², for the two new faces together.", "The band edges leave out the 4f levels of Ho, which may really lie in the gap and set the ionisation energy or the affinity.", "The slab is bare and stoichiometric. A learned potential (PET-OMat) chose its cut and starting positions, from which r²SCAN relaxed it, with its middle held. A reconstruction may have been missed.", "The remaining notes are on the crystal's structure and ground state.", "Ho is calculated as trivalent, with its 4f electrons held in the core, so their moment and levels are left out. Its PAW file is pslibrary's, regenerated with an added f projector that was set by agreement with VASP.", "The gap in r²SCAN is usually too narrow, but the 4f levels that are left out, above all Pr's and Tb's, can really lie inside a wide gap, and make the real one narrower still."], "caution": "Some of these results are doubtful; see the notes after them.", "structure": {"cell": {"a": 7.363, "b": 5.608, "c": 9.327, "beta": 90.79}, "sites": [["K", "2e", 0.0041, 0.25, 0.1909], ["K", "2e", 0.2975, 0.25, 0.9192], ["K", "2e", 0.8652, 0.25, 0.5884], ["Ho", "2e", 0.5066, 0.25, 0.2888], ["P", "2e", 0.316, 0.25, 0.5729], ["P", "2e", 0.728, 0.25, 0.9096], ["O", "2e", 0.2171, 0.25, 0.4253], ["O", "2e", 0.5193, 0.25, 0.5391], ["O", "2e", 0.6697, 0.25, 0.0682], ["O", "2e", 0.9344, 0.25, 0.8971], ["O", "4f", 0.2646, 0.0257, 0.66], ["O", "4f", 0.3505, 0.5256, 0.166]], "relaxed_in": "r²SCAN", "starting_structure": "a calculated one from the Materials Project", "slab": {"atoms": 84, "thickness_A": 28.0, "surface_cell": {"a": 5.61, "b": 7.36, "gamma": 90.0}}}, "values": {"surface_energy_J_per_m2": 0.68, "ionisation_energy_eV": 4.65, "electron_affinity_eV": -1.35, "ionisation_energy_hse06_eV": 5.47, "electron_affinity_hse06_eV": -1.57, "tensile_surface_stress_averaged_over_directions_N_per_m": 1.5, "outer_atoms_move_out_from_slab_middle_A": {"O": 0.13}}, "ground_state": {"method": "r²SCAN", "program": "our DFT code", "energy_above_hull_meV_per_atom": 0, "magnetic_order_without_4f_moments": "none"}, "notes_on_the_results": {"notes": ["Relaxing moves K atoms by up to 3.4 Å, so the values are of a face that has rearranged, and may no longer end as it was cut.", "The slab's lowest empty level lies 1.9 eV below the crystal's conduction band. It isn't counted as a state of the face, since it is bound by under 0.7 eV, if at all, and so probably spreads into the vacuum."]}, "run_times": {"this_property": ["The learned potential PET-OMat, first guess at the structure, which DFT may not use (28 atoms): 11 s on 4 vCPUs (AMD EPYC).", "The learned potential PET-OMat, screening and relaxations of candidate slabs, 3 runs (at most 128 atoms): from 3.0 min (1 face) to 42 min (14 faces) on 16 vCPUs, summing to 57 min.", "Our DFT code, r²SCAN relaxation in a fixed cell, 5 runs (cell with vacuum): from 22 s (56 atoms, 6 k-points, 5 steps) to 63 s (84 atoms, 6 k-points, 7 steps) on 16 vCPUs (Intel Xeon), summing to 3.1 min.", "Our DFT code, r²SCAN relaxation in a fixed cell (56 atoms, 9 k-points, cell with vacuum, 9 steps): 70 s on 4 vCPUs (AMD EPYC 9R45).", "Our DFT code, r²SCAN single point, 7 runs (cell with vacuum): from 13 s (56 atoms, 6 k-points) to 94 s (84 atoms, 12 k-points) on 16 vCPUs, summing to 4.3 min.", "Our DFT code, r²SCAN single point, 5 runs: from 24 s (28 atoms, 36 k-points) to 93 s (56 atoms, 12 k-points, cell with vacuum) on 4 vCPUs, summing to 3.6 min.", "Our DFT code, r²SCAN single point with band energies, 3 runs (84 atoms, cell with vacuum): from 46 s (12 k-points, bands at 18 k-points) to 2.3 min (8 k-points, bands at 18 k-points) on 16 vCPUs, summing to 4.1 min.", "Our DFT code, r²SCAN single point with band energies, 2 runs (28 atoms, 18 k-points, bands at 1 k-point): 15 to 16 s each on 4 vCPUs (Intel Xeon).", "Our DFT code, HSE06 single point with band energies (28 atoms, 18 k-points, bands at 2 k-points): 2.1 min on 16 vCPUs (Intel Xeon).", "Our DFT code, HSE06 single point, 3 runs (56 atoms, 6 k-points, cell with vacuum): 14 to 27 min each on 16 vCPUs, summing to 56 min.", "Together these used 34 vCPU-hours.", "These runs were for 3 cuts of its faces together."]}}